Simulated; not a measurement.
{"formula": "Fe2NiAuN", "space_group": "P4/mmm", "property": "Mössbauer parameters", "of": {"nucleus": "197Au"}, "method": {"name": "r²SCAN", "program": "dft", "known_error": "Those of linear gold(I) were 11 to 38% too small, and those of square-planar gold(III) up to 1.9 mm/s off, most of all where the measured one is near zero. These runs use the DFT code's usual PAW data, as the ground state did."}, "notes": ["The hyperfine field rests on the calculated magnetic order, leaves out its orbital and dipolar parts, which can be as large, and isn't given as a value. It has hardly been tested at this nucleus, and may be several times off.", "Spin–orbit coupling is left out, which can move the gradients at and beside Au. In our tests it moved some heavy elements' by next to nothing, and Bi's in Bi₂Se₃ by over half.", "The gradients are those of the magnetic state, whose order, uneven filling of the orbitals or slight distortion can give a site a gradient or an asymmetry that the structure's symmetry forbids.", "The line was fitted to shifts from −1.47 to +2.45 mm/s, so one outside that range may be further off.", "The remaining notes are on the crystal's structure and ground state.", "r²SCAN can give a metal moments that are too large, or that the real one lacks, and can choose the wrong order."], "caution": "The crystal's structure or ground state is in some doubt; see the notes after the results.", "values": {"sites": {"Au": {"isomer_shift_mm_per_s": null, "quadrupole_splitting_mm_per_s": -0.16, "Vzz_1e21_V_per_m2": -1.39, "asymmetry": 0.75, "Vzz_axis": "along c", "contact_hyperfine_field_T": null}}}, "structure": {"cell": {"a": 3.892, "c": 3.858}, "sites": [["Fe", "2e", 0, 0.5, 0.5], ["Ni", "1a", 0, 0, 0], ["Au", "1c", 0.5, 0.5, 0], ["N", "1b", 0, 0, 0.5]], "relaxed_in": "r²SCAN", "starting_structure": "a calculated one from the Alexandria database"}, "ground_state": {"method": "r²SCAN", "program": "dft", "energy_above_hull_meV_per_atom": 5, "magnetic_order": "antiferromagnetic"}, "notes_on_the_results": {"notes": ["The parameters are for atoms at rest. Velocities are for the γ ray of 77.3 keV. The splitting has the sign of eQVzz, for the ground level's tabulated quadrupole moment Q of +547 mb (Stone, IAEA, INDC(NDS)-0833, 2021).", "At Au the isomer shift comes out as +2.93 mm/s.", "At Au the calculation gives a contact hyperfine field of zero.", "By Löwdin's projections in the DFT code, Au's d orbitals hold 9.71 electrons, and dxy + dx²−y² − (dxz + dyz)/2 − dz² is +0.03, with z along the axis of Vzz. These counts move charge from anions to cations, so they compare only between sites with like neighbours, and to about 0.03 electron. A positive imbalance makes Vzz more positive, but uneven p orbitals, which aren't counted, often outweigh it.", "The isomer shift is against a source in Pt, from the density at the nucleus by a straight line that is fitted to the measured shifts of 12 sites. It misses those by nearly a fifth of their range, so the shift isn't given as a value.", "The remaining notes are on the crystal's structure and ground state.", "In its magnetic order, a distortion strains the crystal by up to 2.7%, which is averaged out in the structure that is given."]}, "run_times": {"this_property": ["r²SCAN single point with electric field gradients (10 atoms, 15×15×15 k-mesh, spin-polarised): 2.5 min on 16 vCPUs (Intel Xeon).", "r²SCAN single point with electric field gradients on a coarser k-mesh as a check (10 atoms, 1,536 k-points, spin-polarised): 43 s on 16 vCPUs (Intel Xeon).", "r²SCAN single point (10 atoms, 9×9×9 k-mesh, spin-polarised): 29 s on 16 vCPUs (AMD EPYC).", "Together these used 58 vCPU-minutes."]}}